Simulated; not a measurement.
{"formula": "Na3Ce2MnSe6", "space_group": "C2/m", "property": "magnetic ground state among collinear orders", "method": {"name": "r²SCAN+rVV10", "program": "dft", "known_error": "On compounds of Ce, Yb and the actinides in our tests, it told rightly whether a magnet has a net moment or is an antiferromagnet in 29 of 41, and gave moments to 30 of 43 that have no magnetic order. Its competing phases and elements may have used any of our builds. Put on one zero, their energies agreed within 0.13 meV per atom in nine of ten, but about one magnetic run in fifty ended in another state."}, "notes": ["The moments are spins alone, and a site's is that within a sphere whose radius is about 0.4 of its atom's shortest bond.", "r²SCAN leaves the 4f electron of trivalent Ce at the Fermi level, which can make an insulator a metal. A partly filled 4f shell has several states in r²SCAN, and a calculation can end in one that is up to 0.1 eV per atom above the lowest.", "Plain r²SCAN's moments in the antiferromagnetic metals that we tested were about right where the measured ones are large, but 1 to 2 μB too high where those are about 2 μB or less. Plain r²SCAN also gives moments, small or large, to many metals that have no magnetic order.", "Without a U, r²SCAN+rVV10 can turn an insulating sulfide or selenide with moments into a metal, as r²SCAN did GaV₄S₈ in our tests, though most such metals had no gap in HSE06 either.", "The moment on Ce is the spin alone, without the orbital moment, which opposes the spin and is usually larger."], "caution": "Some of these results are doubtful; see the notes after them.", "structure": {"cell": {"a": 7.149, "b": 12.373, "c": 7.247, "beta": 109.27}, "sites": [["Na", "2a", 0, 0, 0], ["Na", "4g", 0, 0.3326, 0], ["Ce", "4h", 0, 0.1668, 0.5], ["Mn", "2d", 0, 0.5, 0.5], ["Se", "4i", 0.2559, 0, 0.7308], ["Se", "8j", 0.2378, 0.3392, 0.7314]], "relaxed_in": "r²SCAN+rVV10", "starting_structure": "a calculated one from the Alexandria database"}, "values": {"magnetic_order": "antiferromagnetic", "kind_of_order_is_decided_in_this_method": false, "net_moment_μB_per_formula_unit": 0.0, "site_moments_μB": {"Ce": [0.59, -0.59], "Mn": [4.48, -4.48]}, "list_of_orders": [{"order": "the ground state's order (spins opposed in 2/3 of the Mn–Mn pairs at 7.15 Å, none at 7.25 Å, 1/4 of the Ce–Ce pairs at 7.24 Å and 1/3 of the Ce–Mn pairs at 4.13 Å)", "energy_meV_per_magnetic_atom": -32}, {"order": "spins opposed in 2/3 of the Mn–Mn pairs at 7.15 Å, all at 7.25 Å, 3/4 of the Ce–Ce pairs at 7.24 Å and 1/3 of the Ce–Mn pairs at 4.13 Å", "energy_meV_per_magnetic_atom": -32}, {"order": "spins opposed in 2/3 of the Mn–Mn pairs at 7.15 Å, all at 7.25 Å, half of the Ce–Ce pairs at 7.24 Å and 1/3 of the Ce–Mn pairs at 4.13 Å", "energy_meV_per_magnetic_atom": -32}, {"order": "parallel spins", "energy_meV_per_magnetic_atom": 0}, {"order": "Ce opposed to Mn (spins opposed in none of the Mn–Mn pairs at 7.15 Å, none at 7.25 Å, none of the Ce–Ce pairs at 7.24 Å and all of the Ce–Mn pairs at 4.13 Å)", "energy_meV_per_magnetic_atom": 12.7}]}, "ground_state": {"method": "r²SCAN+rVV10", "program": "dft", "energy_above_hull_meV_per_atom": 16}, "notes_on_the_results": {"notes": ["By their coarse meshes of k-points, the list's energies can be several meV off.", "The magnetic order is undecided, since the lowest states are too close to rank with confidence. One of them has a net moment of 5.0 μB per formula unit, and the values are for another. Mn spins are opposed in 2/3 of the Mn–Mn pairs at 7.15 Å and in none at 7.25 Å. Ce spins are opposed in 2/3 of the Ce–Ce pairs at 4.13 Å. The spins form (110) layers 2.0 Å apart, three up and three down.", "This is the lowest state found from 13 collinear starts. The list's distances and energies, per Ce or Mn atom, are from rougher runs with fewer k-points, on the structure relaxed from parallel spins. With the full k-points, and relaxed only where that promised a gain, this state lies 32 meV per Ce or Mn atom below parallel spins. Relaxing this order promised next to no gain, so its structure is the one to which the parallel start relaxed. The list leaves out further states, from −32 up.", "The ground state's Fermi level lies less than 0.1 eV above a gap of about 0.4 eV, with 2 electrons between them for every 24 atoms, and less than 0.1 eV below a gap of about 0.7 eV, with 2 holes between them for every 24 atoms."]}}